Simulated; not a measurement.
{"formula": "Rh2InGe", "space_group": "Pmmn", "property": "electric field gradients and quadrupole couplings", "method": {"name": "r²SCAN", "program": "dft", "known_error": "In our tests on 74 crystals, 83 quadrupole couplings of various elements lay typically 10% from the measured ones, and within 25% four times in five, though small ones can be far off."}, "notes": ["The gradients are for atoms at rest. Vzz is the tensor's principal value of largest size. A coupling is the size of eQVzz/h, for the isotope's tabulated quadrupole moment Q (Stone, IAEA, INDC(NDS)-0833, 2021).", "Spin–orbit coupling is left out, which can move the gradients at and beside In. In our tests it moved some heavy elements' by next to nothing, and Bi's in Bi₂Se₃ by over half."], "caution": "Some of these results are doubtful; see the notes after them.", "structure": {"origin_choice": 2, "cell": {"a": 3.633, "b": 5.794, "c": 6.527}, "sites": [["Rh", "4e", 0.25, 0.5041, 0.1992], ["In", "2a", 0.25, 0.25, 0.5596], ["Ge", "2b", 0.25, 0.75, 0.89]], "relaxed_in": "r²SCAN", "starting_structure": "a calculated one from the Alexandria database"}, "values": {"sites": {"Rh": {"Vzz_1e21_V_per_m2": -7.77, "asymmetry": 0.99}, "In": {"Vzz_1e21_V_per_m2": -10.5, "asymmetry": 0.17, "Vzz_axis": "along c", "isotope": "115In", "quadrupole_coupling_size_MHz": 196, "highest_NQR_line_MHz": 32.7}, "Ge": {"Vzz_1e21_V_per_m2": 5.48, "asymmetry": 0.68, "isotope": "73Ge", "quadrupole_coupling_size_MHz": 26.0, "highest_NQR_line_MHz": 4.16}}}, "ground_state": {"method": "r²SCAN", "program": "dft", "energy_above_hull_meV_per_atom": 41, "magnetic_order": "none"}, "notes_on_the_results": {"notes": ["By Löwdin's projections, In's p orbital along the axis of Vzz holds 0.73 electrons, and the two across it 0.59 each on average. These counts move charge from anions to cations, so they compare only between sites with like neighbours, and to about 0.03 electron. In our tests an imbalance of under 0.2 electron followed the gradient poorly.", "At Rh and Ge, a coarser mesh of k-points may change the gradient by up to a quarter, or by 0.04 × 10²¹ V/m² where it is small.", "Where the asymmetry is near 1, Vzz's sign and axis say little."]}, "run_times": {"this_property": ["r²SCAN single point with electric field gradients, 2 runs (8 atoms): 13 s (1,344 k-points) and 22 s (2,880 k-points) on 16 vCPUs (AMD EPYC).", "r²SCAN single point (8 atoms, 660 k-points): 33 s on 4 vCPUs (AMD EPYC).", "Together these used 12 vCPU-minutes."]}}